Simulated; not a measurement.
{"formula": "Zr2TiNi2", "space_group": "Immm", "property": "optical response and colour of a metal", "method": {"name": "r²SCAN", "program": "dft", "known_error": "In our tests on 21 metals, its reflectance near 633 nm missed the measured one by 4 percentage points in the median, but by 19 to 28 in copper, TiN and AuAl₂, and in an earlier test by 38 in VN."}, "notes": ["The spectrum is that of independent particles, without local fields or spin–orbit coupling. The free electrons' damping isn't calculated, but taken as 0.1 eV. The transitions between bands are smeared by 0.1 eV, and their lifetimes, which would smooth peaks and dips, are left out.", "A reflectance is a flat surface's at normal incidence, and the colour is that of its mirror reflection in daylight. They and ε are means over polarisations. The film is free-standing and has that mean ε, and the sunlight is AM1.5G. The sphere is far smaller than the wavelength, and a value for a range is a mean over photon energy. The dip is the lowest clear local minimum from 390 to 750 nm, and its place is only rough.", "The lowest plasmon is taken as the first energy at which ε₁ rises through zero with an ε₂ under 2, or under 5 if that zero is sharp. The strongest peak of energy loss can lie far higher. Over 8 eV ε₁ often grazes zero, so the plasmon can be many eV wide, and another zero could have counted. Its energy hasn't been tested against measurement."], "values": {"unscreened_plasma_energy_of_free_electrons_eV": 3.65, "least_unscreened_plasma_energy_over_polarisations_eV": 3.34, "polarisation_of_plasmon_and_onset": "along b", "lowest_plasmon_eV": 15.76, "interband_onset_eV": null, "reflectance_percent": {"450 nm": 52, "550 nm": 56, "633 nm": 64, "650 nm": 64}, "permittivity_at_633_nm": {"ε1": -9.0, "ε2": 22}, "dip_in_reflectance": {"wavelength_nm": 490, "reflectance_percent": 50}, "interband_ε2": {"0.5 eV": 105, "0.75 eV": 66, "1 eV": 43, "1.25 eV": 35, "1.5 eV": 28, "2 eV": 20, "3 eV": 16, "5 eV": 7.9}, "plasmonic_quality_−ε1/ε2_at_633_nm": 0.41, "colour_CIELAB": {"L*": 80, "a*": 5, "b*": 5, "C*": 7}, "sunlight_absorbed_by_an_opaque_piece_percent": 37, "daylight_through_a_10_nm_film_percent": 25, "width_of_hyperbolic_range_eV": 0.0, "absorption_of_a_small_sphere_in_water_um2_per_um3": {"400 to 700 nm": 15, "700 to 1350 nm": 4.4}, "mean_interband_ε2_from_800_to_2500_nm": 51}, "structure": {"cell": {"a": 3.823, "b": 5.235, "c": 8.386}, "sites": [["Zr", "4i", 0, 0, 0.2983], ["Ti", "2b", 0, 0.5, 0.5], ["Ni", "4g", 0, 0.2729, 0]], "relaxed_in": "r²SCAN", "starting_structure": "a calculated one from the Alexandria database"}, "ground_state": {"method": "r²SCAN", "program": "dft", "energy_above_hull_meV_per_atom": 63, "magnetic_order": "none"}, "notes_on_the_results": {"notes": ["The free electrons' plasma energy is 3.65 eV (3.8 along a, 3.8 along b and 3.3 along c). The plasmon is given for light polarised along b, where the crystal conducts best. That polarisation's ε₁ first rises through zero at 8.38 eV, but with an ε₂ of 2.3 that is too damped to count as a plasmon. With such a loss a zero counts only if its width is under a fifth of its energy, and this one's width is 1.82 eV. The lowest zero that is sharp, or has little loss, is the plasmon at 15.76 eV.", "For light polarised along b, the ε₂ of the transitions between bands is already over 1 at 0.3 eV, the lowest energy that is looked at, so no onset is given. A clear window, in which it stays under 1 just above the plasmon, is looked for only where the plasmon lies under 5 eV.", "At 633 nm, depending on the polarisation, it reflects 66% along a, 67% along b and 58% along c, a contrast of 9 points.", "The absorption of a small sphere of it in water has no strong, clear peak between 0.5 and 5 eV, but rises to 66 μm² per μm³ by 5 eV. The sphere's plasmon needs ε₁ near −3.5 and a small ε₂.", "From 2.38 eV to 2.99 eV, ε₁ is negative for one polarisation and positive for another, and that is the widest of several such stretches. But to count as hyperbolic it has to be larger in size than ε₂ in both, and no such range is 0.05 eV wide. Within that stretch it comes nearest at 2.64 eV, where ε is 1.5 + 17i along a, −4.9 + 15i along b and 3.2 + 15i along c."]}, "run_times": {"this_property": ["r²SCAN single point with independent-particle optics (5 atoms, 800 k-points, 400-point k-mesh for the optics, 89 bands, k·p interpolation between the k-points): 73 s on 4 vCPUs (Intel Xeon)."]}}